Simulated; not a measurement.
{"formula": "AgSbH2Cl8", "space_group": "C2/m", "property": "effective masses", "method": {"name": "r²SCAN+rVV10 without spin–orbit coupling or phonons, as the bare bands' conductivity masses, averaged over each edge's carriers at 300 K", "program": "The DFT code and BoltzTraP2 26.3.1"}, "notes": ["A carrier's mass is the harmonic mean over directions.", "The distance to the next band is the least at one k-point, among the states within 0.1 eV of the edge.", "A density-of-states mass gives the effective density of states at 300 K, and can lie under the conductivity mass where a band isn't parabolic.", "Values are capped at 50 mₑ. A heavier mass is only rough, and the interpolation's noise can make it far too light.", "The remaining notes are on the crystal's structure and ground state.", "r²SCAN+rVV10 puts Cu's and Ag's filled d levels too high, so such a compound's gap is typically 1 to 2 eV too narrow, and can close."], "caution": "Some of these results are doubtful; see the notes after them.", "structure": {"cell": {"a": 9.925, "b": 7.464, "c": 7.568, "beta": 91.3}, "sites": [["Ag", "2a", 0, 0, 0], ["Sb", "2c", 0, 0, 0.5], ["H", "4i", 0.2792, 0, 0.8172], ["Cl", "4i", 0.2395, 0, 0.5062], ["Cl", "4i", 0.285, 0, 0.9888], ["Cl", "8j", 0.0011, 0.2291, 0.7239]], "relaxed_in": "r²SCAN+rVV10", "starting_structure": "a calculated one from the Alexandria database"}, "values": {"electron_mass_mₑ": 3.3, "electron_masses_by_direction_mₑ": {"along b": 1.7, "along a": 4.8, "normal to the ab plane": 9.4}, "electron_density_of_states_mass_mₑ": 2.8, "effective_density_of_conduction_states_at_300_K_per_cm3": 1.2e+20, "conduction_bottom_at": "Γ", "distance_to_the_next_conduction_band_eV": 3.37, "hole_mass_mₑ": 1.8, "hole_masses_by_direction_mₑ": {"along c": 0.67, "along b": 7.1, "along a": "over 50"}, "hole_density_of_states_mass_mₑ": 6.3, "effective_density_of_valence_states_at_300_K_per_cm3": 3.9e+20, "valence_top_at": "Γ", "distance_to_the_next_valence_band_eV": 0.34}, "ground_state": {"method": "r²SCAN+rVV10", "program": "dft", "energy_above_hull_meV_per_atom": 7, "magnetic_order": "none"}, "notes_on_the_results": {"notes": ["Holes, whose edge lies at Γ: 0.67 mₑ along c, 7.08 along b and over 3700 along a, with a harmonic mean of 1.85. Their density-of-states mass, with all bands and valleys, is 6.28 mₑ. At the edge's own wavevector, the next band lies 0.58 eV lower. Among the states within 0.1 eV of the edge, that vertical distance falls to about 0.34 eV.", "The gap of these bands, 1.26 eV, is well under HSE06's with spin–orbit coupling, 2.28, so their edges may be other states than the real ones, or have other shapes.", "The remaining notes are on the crystal's structure and ground state.", "The crystal's relaxation began in space group P-1 with 12 atoms in the primitive cell, and ended within 0.03 Å of the higher symmetry of space group C2/m."], "on_the_method": {"known_error": "We have no test on bands as narrow as its electrons', whose masses depend strongly on the functional, and whose real carriers often hop as small polarons."}}, "run_times": {"this_property": ["r²SCAN+rVV10 single point with band energies, 5 runs (12 atoms, 36 k-points): from 9 s (bands at 106 k-points) to 13 s (bands at 320 k-points) on 16 vCPUs (AMD EPYC), summing to 56 s.", "BoltzTraP2, band interpolation and Boltzmann transport (12 atoms, 3 bands, 635 irreducible k-points): 6 s on 4 vCPUs (AMD EPYC).", "Together these used 15 vCPU-minutes."]}}